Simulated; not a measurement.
{"formula": "BaCaMgAs2", "space_group": "Cmc2_1", "property": "large polarons", "method": {"name": "r²SCAN+rVV10, by Fröhlich's model and Feynman's solution of it, from the band masses, the Born charges and the vibrations at Γ, with the response to a field in r²SCAN", "program": "dft", "known_error": "In our tests on six simple semiconductors and halides, the electrons' coupling lay within 20% of the value that follows from measurements in five (listed by Devreese, arXiv:cond-mat/0004497) and was half of it in CuCl (whose measured phonon we took from memory), and holes, edges of d or f bands and compounds of Pb, Bi or Po weren't tested."}, "notes": ["Spin–orbit coupling is left out. Where an edge is made of the levels of As, other than s levels, it can change that carrier's mass severalfold, and the other values change with the mass.", "Masses are in electron masses, at the polar phonons' energy from each band edge, and α is the Fröhlich coupling. The model leaves out short-range forces, which can trap a carrier whatever its α.", "Here k is in the reciprocal vectors of the cell that is given."], "caution": "Some of these results are doubtful; see the notes after them.", "structure": {"cell": {"a": 4.451, "b": 17.702, "c": 7.095}, "sites": [["Ba", "4a", 0, 0.1983, 0], ["Ca", "4a", 0, 0.0257, 0.2939], ["Mg", "4a", 0, 0.4071, 0.127], ["As", "4a", 0, 0.1631, 0.5312], ["As", "4a", 0, 0.4455, 0.5034]], "relaxed_in": "r²SCAN+rVV10", "starting_structure": "a calculated one from the Open Quantum Materials Database"}, "values": {"electron_frohlich_coupling": 1.01, "electron_polaron_binding_meV": 24, "electron_polaron_mass_m_e": 0.43, "hole_frohlich_coupling": 1.05, "hole_polaron_binding_meV": 25, "hole_polaron_mass_m_e": 0.48, "mean_longitudinal_polar_phonon_meV": 23}, "ground_state": {"method": "r²SCAN+rVV10", "program": "dft", "energy_above_hull_meV_per_atom": 0, "magnetic_order": "none"}, "notes_on_the_results": {"notes": ["ε∞ is 8.09 and ε₀ is 16.6, and 1/ε∞ − 1/ε₀, as a mean over directions, is 0.0633. The longitudinal polar modes that screen most lie between 10 and 37 meV. One mean stands for them only roughly.", "Electrons, at the zone-boundary point k = (0, 1, 0): the conductivity mass is 0.34, and α uses ⟨√m⟩² = 0.41. Summed over the polar modes, α is 1.01, and with a mean phonon of 23 meV the length √(ħ/2mω) is 20.0 Å. The polaron is bound by 23.8 meV, and its mass is 0.43. With the band's anisotropy, the coupling is taken to add to the polaron's mass as α = 1.22 would in a round band. By direction and band, the masses run from about 0.16 to 0.90 or more, so one mass stands for them only roughly.", "Holes, at Γ: the conductivity mass is 0.37, and α uses ⟨√m⟩² = 0.47. Summed over the polar modes, α is 1.05, and with a mean phonon of 24 meV the length √(ħ/2mω) is 18.4 Å. The polaron is bound by 25.3 meV, and its mass is 0.48. With the band's anisotropy, the coupling is taken to add to the polaron's mass as α = 1.43 would in a round band. By direction and band, the masses run from about 0.16 to 1.2 or more, so one mass stands for them only roughly.", "With so narrow a calculated gap, ε∞ and a light band's mass can be far off, and the polarons' values with them.", "The remaining notes are on the crystal's structure and ground state.", "At its size, the gap in r²SCAN+rVV10 is typically 20 to 40% too narrow, by our tests, and can be under half the real one."]}, "run_times": {"this_property": ["r²SCAN+rVV10 finite-difference Γ-point phonons with their ground state (10 atoms, 120 k-points): 94 s on 16 vCPUs (AMD EPYC).", "r²SCAN DFPT permittivity and Born charges with their ground state (10 atoms, 120 k-points, further k-points of its own for the field's response): 36 s on 16 vCPUs (AMD EPYC).", "r²SCAN+rVV10 single point with band energies, 2 runs (10 atoms, 120 k-points, bands at 56 k-points): 11 to 16 s each on 16 vCPUs.", "Together these used 42 vCPU-minutes."]}}